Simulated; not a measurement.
{"formula": "Sc4GeC2As", "space_group": "P-6m2", "property": "electric field gradients and quadrupole couplings", "method": {"name": "r²SCAN", "program": "dft", "known_error": "In our tests on 74 crystals, 83 quadrupole couplings of various elements lay typically 10% from the measured ones, and within 25% four times in five, though small ones can be far off."}, "notes": ["The gradients are for atoms at rest. Vzz is the tensor's principal value of largest size. A coupling is the size of eQVzz/h, for the isotope's tabulated quadrupole moment Q (Stone, IAEA, INDC(NDS)-0833, 2021). A site's number counts its element's sites in the structure's order."], "caution": "Some of these results are doubtful; see the notes after them.", "values": {"sites": {"Sc1": {"Vzz_1e21_V_per_m2": 0.07, "asymmetry": 0.0, "isotope": "45Sc", "quadrupole_coupling_size_MHz": 0.374, "highest_NQR_line_MHz": 0.08}, "Sc2": {"Vzz_1e21_V_per_m2": 0.57, "asymmetry": 0.0, "isotope": "45Sc", "quadrupole_coupling_size_MHz": 3.03, "highest_NQR_line_MHz": 0.649}, "Ge": {"Vzz_1e21_V_per_m2": -27.5, "asymmetry": 0.0, "isotope": "73Ge", "quadrupole_coupling_size_MHz": 130, "highest_NQR_line_MHz": 21.7}, "C": {"Vzz_1e21_V_per_m2": 0.29, "asymmetry": 0.0}, "As": {"Vzz_1e21_V_per_m2": -22.1, "asymmetry": 0.0, "Vzz_axis": "along c", "isotope": "75As", "quadrupole_coupling_size_MHz": 166, "highest_NQR_line_MHz": 83.2}}}, "structure": {"cell": {"a": 3.35, "c": 13.566}, "sites": [["Sc", "2g", 0, 0, 0.3477], ["Sc", "2h", "1/3", "2/3", 0.1664], ["Ge", "1a", 0, 0, 0], ["C", "2i", "2/3", "1/3", 0.2567], ["As", "1d", "1/3", "2/3", 0.5]], "relaxed_in": "r²SCAN", "starting_structure": "a calculated one from the Open Quantum Materials Database"}, "ground_state": {"method": "r²SCAN", "program": "dft", "energy_above_hull_meV_per_atom": 85, "magnetic_order": "none"}, "notes_on_the_results": {"notes": ["By Löwdin's projections, As's p orbital along the axis of Vzz holds 1.48 electrons, and the two across it 1.17 each on average. These counts move charge from anions to cations, so they compare only between sites with like neighbours, and to about 0.03 electron. In our tests such counts followed large changes of a gradient, but not always those of about 10%.", "At Sc1, Sc2, Ge and C, a coarser mesh of k-points may change the gradient by up to a quarter, or by 0.04 × 10²¹ V/m² where it is small."]}, "run_times": {"this_property": ["r²SCAN single point with electric field gradients (8 atoms, 3,456 k-points): 14 s on 16 vCPUs (AMD EPYC).", "r²SCAN single point with electric field gradients (8 atoms, 1,805 k-points): 29 s on 4 vCPUs (AMD EPYC).", "r²SCAN single point (8 atoms, 900 k-points): 27 s on 4 vCPUs (Intel Xeon).", "Together these used 7.5 vCPU-minutes."]}}